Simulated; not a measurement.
{"material": "amorphous As₄₁Ge₁₈Te₄₁", "nominal_atomic_percent": {"As": 41.0, "Ge": 18.0, "Te": 41.0}, "how_its_cells_were_made": "A learned potential (a NEP) cooled 6 melts of about 100 atoms (starting temperature 1200 K) at 0.7 K/ps, under 0.3 GPa, and another, PET-MAD, annealed them. VASP, in r²SCAN+rVV10 without spin, then relaxed each glass's atoms and volume at 0 K. The melts were cooled under a load, which was chosen to bring six trial glasses near their measured densities. So fast a quench leaves more disorder than a real glass has, and the composition may really crystallise or unmix.", "cell": "Number 1 of 6. One cell's values scatter about the glass's.", "atoms_in_the_cell": {"As": 40, "Ge": 18, "Te": 40}, "structure": {"method": "A learned potential's quench, last relaxed in r²SCAN+rVV10 by our DFT code.", "cubic_cell_side_angstrom": 14.456, "positions_angstrom": {"As": [[6.53, 8.2, 12.0], [6.42, 2.73, 10.57], [7.65, 6.31, 1.88], [0.51, 1.53, 3.61], [7.06, 13.4, 7.11], [11.26, 11.87, 11.25], [1.25, 4.07, 13.61], [3.24, 8.3, 3.53], [8.94, 7.79, 6.98], [4.69, 5.01, 12.39], [8.57, 5.68, 12.91], [11.74, 3.49, 4.45], [2.66, 3.79, 11.6], [3.44, 10.37, 13.81], [7.76, 4.56, 5.22], [6.91, 12.48, 1.1], [12.63, 3.29, 8.74], [8.13, 8.05, 4.65], [3.97, 6.82, 13.81], [2.72, 9.89, 11.52], [2.72, 12.78, 13.82], [10.05, 3.87, 13.65], [2.49, 5.52, 0.79], [9.2, 4.59, 8.75], [9.92, 0.87, 9.86], [13.37, 0.18, 4.9], [6.47, 6.33, 4.07], [5.01, 13.65, 8.53], [5.78, 6.35, 10.54], [0.88, 4.33, 6.47], [9.79, 7.17, 2.88], [7.5, 5.77, 7.35], [8.93, 10.53, 13.66], [4.63, 12.08, 1.94], [8.38, 10.52, 1.64], [0.13, 8.46, 6.37], [5.81, 3.47, 14.04], [13.25, 10.44, 11.85], [0.7, 8.7, 8.78], [7.49, 1.35, 6.68]], "Ge": [[12.92, 9.04, 9.81], [7.74, 4.84, 10.74], [12.17, 14.21, 2.84], [0.18, 12.19, 10.73], [1.22, 9.86, 0.28], [5.12, 9.92, 10.89], [4.68, 10.35, 3.72], [6.61, 14.04, 10.53], [10.11, 7.35, 11.89], [11.41, 3.14, 2.05], [2.29, 7.57, 12.17], [8.19, 2.29, 8.84], [13.63, 10.87, 6.43], [5.16, 1.45, 7.48], [2.53, 8.99, 5.83], [1.65, 2.06, 5.72], [0.27, 12.42, 4.29], [10.06, 5.34, 4.55]], "Te": [[0.11, 12.23, 14.22], [11.48, 10.35, 8.09], [1.94, 13.95, 2.78], [5.98, 12.01, 12.21], [3.26, 11.55, 5.64], [7.07, 10.43, 4.88], [0.36, 2.05, 9.68], [12.68, 1.23, 0.75], [11.25, 6.8, 6.34], [12.69, 11.62, 2.26], [8.77, 12.95, 9.09], [12.16, 6.6, 10.47], [1.25, 11.27, 8.5], [10.97, 8.85, 13.88], [8.86, 2.85, 1.49], [1.07, 9.65, 2.87], [4.78, 3.72, 8.71], [4.14, 1.67, 5.13], [4.36, 1.39, 13.33], [1.83, 5.88, 10.25], [11.6, 3.16, 11.15], [5.65, 10.05, 8.38], [4.18, 7.68, 7.38], [1.16, 0.37, 7.67], [3.04, 5.44, 5.61], [13.88, 4.99, 4.29], [4.53, 4.18, 1.76], [6.55, 8.66, 1.2], [10.37, 12.77, 5.61], [2.47, 13.36, 11.29], [0.15, 7.73, 13.66], [11.27, 1.29, 7.64], [9.62, 14.13, 3.33], [1.91, 1.72, 0.15], [8.47, 8.68, 10.29], [11.33, 10.36, 4.54], [12.78, 13.99, 10.79], [6.11, 13.73, 3.28], [11.68, 5.35, 0.65], [10.34, 12.73, 13.58]]}}, "density": {"method": "The volume that VASP's r²SCAN+rVV10 gave after the learned potential's quench.", "known_error": "It was about 4% under the measured density in 32 chalcogenide glasses and films.", "g_per_cm3": 5.17}, "thermal_conductivity": {"method": "Calculated by the harmonic theory of Allen and Feldman, in r²SCAN+rVV10 without spin, by our plane-wave PAW DFT code. That relaxed the cell's atoms again at its volume, to 0.003 eV/Å, and found its force constants by perturbation theory, at 300 eV and Γ. They were interpolated to 4×4×4 wavevectors. The long-ranged forces of the Born charges are left out in this cell, where the filled and empty levels at that k-point, which may be a defect's, lie within 0.5 eV, and the levels there are smeared by 0.05 eV. A mode's diffusivity sums its couplings to the others by the heat flux, and we gave that sum's delta function a Gaussian's standard deviation of 0.37 meV, which is four spacings of the lower half of the modes. The modes have Bose–Einstein statistics, and the structure is frozen at every temperature. Anharmonicity, the long free paths of sound waves, any electrons' heat and a film's interfaces are left out.", "known_error": "It usually reads low, and it failed its check on changes. For about 35 chalcogenide glasses and films at room temperature, it gave a median of about 0.75 of the measured value, and 0.6 to 1.15 for eight in ten. Most bulk selenides read about 0.7, as did Ge₂Sb₂Te₅, the best-measured film, while one laboratory's films and two Te-rich glasses mostly read high. It followed the changes among bulk Ge–Ga–Se glasses, but among like tellurides it did worse than assuming none. Other temperatures are unchecked, and many such glasses soften or crystallise below 600 K.", "at_300_k_w_per_m_k": 0.122, "along_x_y_and_z_at_300_k_w_per_m_k": [0.12, 0.118, 0.129], "by_temperature_w_per_m_k": {"100 K": 0.113, "150 K": 0.118, "200 K": 0.121, "250 K": 0.122, "300 K": 0.122, "400 K": 0.123, "500 K": 0.123, "600 K": 0.123}}, "run_times": ["r²SCAN+rVV10 relaxation, perturbation theory and Allen–Feldman sums in our DFT code (98 atoms): 988 s on 16 vCPUs (AMD EPYC)."]}